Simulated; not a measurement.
{"formula": "SrMg2InGe", "space_group": "I4mm", "property": "surface energy and work function", "of": {"face": "(1 0 1)", "terminations": ["half a plane of Sr, with Mg at 1.01 Å beneath it as cut", "half a plane of Sr, with Mg at 1.13 Å beneath it as cut"]}, "method": {"name": "r²SCAN on a slab", "program": "dft", "known_error": "In our r²SCAN tests, work functions were 0.2 eV too low on average and up to 0.7 (37 faces of 16 crystals), and five elements' mean surface energies within 21% of measurement; compounds' are untested."}, "notes": ["The surface stress is rough: in our test on one face of a metal, it went from 0.8 to 1.9 N/m with the mesh and the thickness.", "The cut leaves half of one plane on each side, and a face that ends in a whole plane can have very different values.", "The cut breaks 13.4 Sr–Mg (3.68 to 3.94 Å), 6.7 Mg–Mg (3.23 Å), 6.7 Sr–Ge (3.49 Å), 6.7 Sr–In (3.52 Å), 3.4 Mg–Ge (2.78 Å) and 3.4 Mg–In (2.92 Å) bonds per nm², for the two new faces together.", "The slab's two sides differ, so its energy and stress are their means, and any pair of numbers is in the order of the terminations.", "The slab is bare and stoichiometric. A learned potential (PET-OMat) chose its cut and starting positions, from which r²SCAN relaxed it, with its middle held. A reconstruction may have been missed, and no other thickness was tried."], "values": {"mean_surface_energy_J_per_m2": 0.84, "work_function_eV": [2.75, 2.5], "mean_tensile_surface_stress_averaged_over_directions_N_per_m": 0.3, "outer_atoms_move_out_from_slab_middle_A": [{"Sr": -0.34}, {"Sr": -0.33}]}, "structure": {"cell": {"a": 4.573, "c": 12.198}, "sites": [["Sr", "2a", 0, 0, 0], ["Mg", "4b", 0, 0.5, 0.2366], ["In", "2a", 0, 0, 0.3854], ["Ge", "2a", 0, 0, 0.6074]], "relaxed_in": "r²SCAN", "starting_structure": "a calculated one from the Open Quantum Materials Database", "slab": {"atoms": 40, "thickness_A": 17.1, "surface_cell": {"a": 6.9, "b": 9.15, "gamma": 70.7}}}, "ground_state": {"method": "r²SCAN", "program": "dft", "energy_above_hull_meV_per_atom": 14, "magnetic_order": "none"}, "notes_on_the_results": {"notes": ["Another cut of this face gives 0.84 J/m², as the mean of its two sides."]}, "run_times": {"this_property": ["The learned potential PET-OMat, first guess at the structure, which DFT may not use (5 atoms): 9 s on 4 vCPUs (AMD EPYC).", "The learned potential PET-OMat, screening and relaxations of candidate slabs, 3 runs (at most 112 atoms): from 37 s (1 face) to 2.8 min (12 faces) on 16 vCPUs, summing to 4.1 min.", "r²SCAN relaxation in a fixed cell, 5 runs (cell with vacuum): from 23 s (15 atoms, 64 k-points, 5 steps) to 2.6 min (40 atoms, 24 k-points, 5 steps) on 16 vCPUs (Intel Xeon), summing to 6.3 min.", "r²SCAN single point, 6 runs: from 54 s (10 atoms, 768 k-points) to 2.2 min (40 atoms, 48 k-points, cell with vacuum) on 16 vCPUs (Intel Xeon), summing to 8.9 min.", "r²SCAN single point, 4 runs: from 69 s to 2.0 min (both of those: 5 atoms, 1,584 k-points) on 4 vCPUs (Intel Xeon), summing to 6.0 min.", "Together these used 5.6 vCPU-hours.", "These runs were for 5 cuts of its faces together."]}}